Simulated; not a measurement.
{"formula": "Na3TcCl7", "space_group": "Cm", "property": "band gap", "method": {"name": "HSE06, without phonons or spin–orbit coupling", "program": "dft", "known_error": "In our one test on a magnet of a 4d or 5d metal HSE06's gap was about 2 eV wider than the measured one, and in 44 magnetic insulators of 3d metals it missed by 0.7 eV on average."}, "notes": ["Whether the gap is direct is judged in the zone of the magnetic cell, which is twice as large as the crystal's primitive cell and folds its bands.", "Excitations within a partly filled d shell can absorb light far below this gap.", "The remaining notes are on the crystal's structure and ground state.", "r²SCAN+rVV10 can choose the wrong magnetic order, or give one to a crystal that really has none."], "structure": {"cell": {"a": 10.66, "b": 8.549, "c": 6.602, "beta": 94.81}, "sites": [["Na", "2a", 0, 0, 0], ["Na", "4b", 0.172, 0.2682, 0.4744], ["Tc", "2a", 0.657, 0, 0.9721], ["Cl", "2a", 0.0748, 0, 0.3899], ["Cl", "2a", 0.5316, 0, 0.2486], ["Cl", "2a", 0.7928, 0, 0.6965], ["Cl", "4b", 0.03, 0.3045, 0.8035], ["Cl", "4b", 0.2884, 0.3042, 0.1246]], "relaxed_in": "r²SCAN+rVV10", "starting_structure": "a calculated one from the Alexandria database"}, "values": {"band_gap_eV": 3.18, "gap_type": "indirect, but nearly direct", "least_direct_gap_eV": 3.2}, "ground_state": {"method": "r²SCAN+rVV10", "program": "dft", "energy_above_hull_meV_per_atom": 79, "band_gap_eV": 2.12, "magnetic_order": "antiferromagnetic"}, "run_times": {"this_property": ["HSE06 single point with band energies (22 atoms, 16 k-points, bands at 4 k-points, spin-polarised): 2.0 min on 32 vCPUs (Intel Xeon)."]}}